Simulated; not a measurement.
{"formula": "ScNb3Ru4", "space_group": "Pmmm", "property": "orbital make-up of the electronic states", "method": {"name": "r²SCAN, with Löwdin's projections of the states", "program": "our DFT code", "known_error": "In our tests on 61 crystals, our DFT code and VASP agreed within 0.05 eV on a centre and 1 point on a share nine times in ten, but another choice of orbitals often changes a share by 10 to 60% of itself, and typically moves a centre by 0.1 eV, or by 0.3 for an early metal's d and 0.7 for a metal's p."}, "notes": ["Our DFT code projects the states on free atoms' orbitals, made orthogonal by Löwdin's method, and our own script averages over energy, so counts and shares are approximate.", "A shell's centre is the mean energy of the middle 80% of its filled states, over all its element's atoms, and its marks are the means around their 10% and 90% points. Its count includes its share of the bonds, so a formally empty shell has one too.", "Energies are from the Fermi level, and states are counted down to −12 eV, or −17 for Sc 3d and Nb 4d. A shell may have gaps between its marks, so its centre is a mean and needn't be a level. Weight in a distant band can pull a mark far out, and the centre too.", "Densities of states are of both spins, and are converged to about 5%, except beside narrow peaks and in dips. Those at the Fermi level are averaged over about 0.1 eV, so beside a steep edge they take in its tail.", "The rest of the states lies in shells that aren't named, such as most elements' outer s, or in no orbital, as between the atoms. Most metals' empty p shells aren't projected on, so their neighbours' counts and shares take in part of that weight.", "The d shell of Sc is wide enough to take in part of the neighbours' states, so its weight in the filled states and at the Fermi level can be too high."], "caution": "The crystal's structure or ground state is in some doubt; see the notes after the results.", "structure": {"cell": {"a": 3.154, "b": 4.495, "c": 8.952}, "sites": [["Sc", "1a", 0, 0, 0], ["Nb", "1c", 0, 0, 0.5], ["Nb", "2r", 0, 0.5, 0.2496], ["Ru", "1f", 0.5, 0.5, 0], ["Ru", "1h", 0.5, 0.5, 0.5], ["Ru", "2s", 0.5, 0, 0.2551]], "relaxed_in": "r²SCAN", "starting_structure": "a calculated one from the Alexandria database"}, "values": {"filled_shells": {"Sc 3d": {"electrons_per_atom": 1.8, "centre_eV": -2.92, "lower_mark_eV": -4.7, "upper_mark_eV": -1.2}, "Nb 4d": {"electrons_per_atom": 4.0, "centre_eV": -3.53, "lower_mark_eV": -5.3, "upper_mark_eV": -1.0}, "Ru 4d": {"electrons_per_atom": 7.3, "centre_eV": -3.37, "lower_mark_eV": -5.0, "upper_mark_eV": -1.7}}, "states_at_the_fermi_level_per_eV_per_atom": 0.84, "mean_states_per_eV_per_atom_in_ranges_from_the_fermi_level": {"−1.5 to 0 eV": 0.36, "−0.3 to 0 eV": 0.5, "0 to 0.3 eV": 1.45, "0 to 1.5 eV": 1.45}, "shares_at_the_fermi_level_percent": {"Nb 4d": 46, "Ru 4d": 46, "Sc 3d": 3, "the rest": 5}, "states_at_the_fermi_level_per_eV_per_atom_of_its_element": {"Sc 3d": 0.18, "Nb 4d": 1.03, "Ru 4d": 0.77}}, "ground_state": {"method": "r²SCAN", "program": "our DFT code", "energy_above_hull_meV_per_atom": 52, "magnetic_order": "ferromagnetic", "kind_of_order_is_decided_in_this_method": false}, "notes_on_the_results": {"notes": ["Within 1.5 eV of the Fermi level the density of states, per eV and atom and averaged over about 0.1 eV, is highest (1.78) at +0.30 eV. Within 1.5 eV of the Fermi level it is lowest (0.29) at −0.55 eV.", "The remaining notes are on the crystal's structure and ground state.", "The magnetic order is undecided, since the lowest states are too close to rank with confidence. DFT often gives a metal weak moments that the real one lacks, so this one's may not be real."]}, "run_times": {"this_property": ["Our DFT code, r²SCAN single point with density of states (8 atoms, 352 k-points, 2,520-point k-mesh for the density of states, spin-polarised): 52 s on 16 vCPUs (AMD EPYC)."]}}